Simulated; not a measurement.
{"formula": "Ba3Ti2NbO9", "space_group": "P-3m1", "property": "magnetic moments under pressure", "method": {"name": "r²SCAN+U (U = 1.4 eV on Ti), from cells of slightly less and more volume with the shape and atoms relaxed, at 0 K", "program": "dft", "known_error": "In our tests of r²SCAN on three strongly magnetic metals, the net moment's fall with pressure was within 12% of the measured one in two of them, but three times too small in YFe₂, and in 29 crystals whose d ln m/d ln V was 1 or more, another meta-GGA found no magnetic order in half, and typically differed by a factor of two in the rest."}, "notes": ["The remaining notes are on the crystal's structure and ground state.", "r²SCAN+U can choose the wrong magnetic order, or give one to a crystal that really has none."], "caution": "The crystal's structure or ground state is in some doubt; see the notes after the results.", "structure": {"cell": {"a": 5.707, "c": 6.994}, "sites": [["Ba", "1a", 0, 0, 0], ["Ba", "2d", "1/3", "2/3", 0.3311], ["Ti", "2d", "1/3", "2/3", 0.8412], ["Nb", "1b", 0, 0, 0.5], ["O", "3e", 0.5, 0, 0], ["O", "6i", 0.1666, 0.8334, 0.6668]], "relaxed_in": "r²SCAN+U (U = 1.4 eV on Ti)", "starting_structure": "a calculated one from the Alexandria database"}, "values": {"log_moment_slope_with_log_volume": 5.96, "hydrostatic_bulk_modulus_GPa": 172}, "ground_state": {"method": "r²SCAN+U", "program": "dft", "energy_above_hull_meV_per_atom": 0, "magnetic_order": "antiferromagnetic", "kind_of_order_is_decided_in_this_method": false}, "notes_on_the_results": {"notes": ["With 2% less and more volume (steps of 0.02 in ln V), and the shape and atoms relaxed, in the same magnetic order, the pressure changes by +3.61 and −3.28 GPa, which is a bulk modulus of 172 GPa. Each 1% of volume changes a by 0.33% and c by 0.33%.", "The integral of the spin density's size, which is 0.06 μB per atom, changes by −12.41% when squeezed and by +11.44% when stretched, so d ln m/d ln V is 5.96.", "The remaining notes are on the crystal's structure and ground state.", "The magnetic order is undecided, since the lowest states are too close to rank with confidence.", "The Ti ions lie on a symmetry axis and, by a rough count from the net moment, may have their d level partly filled, and no run started from a Jahn–Teller distortion that alternates from ion to ion. So r²SCAN+U could have missed a gap that needs such a distortion, or an order of the orbitals or charges.", "The ground state's Fermi level lies about 0.4 eV above a gap of about 2.6 eV, with 2 electrons between them for every 30 atoms.", "The crystal comes out as a metal with its U, which suits insulators: a U favours moments, and an order of charges or orbitals that would open a gap can be missed."]}, "run_times": {"this_property": ["r²SCAN+U relaxation in a fixed cell, 5 runs (30 atoms, 243 k-points, spin-polarised): from 33 s (1 step) to 1.9 min (5 steps) on 16 vCPUs (AMD EPYC), summing to 6.1 min."]}}